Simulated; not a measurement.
{"formula": "TlCuF2", "space_group": "P2_1/m", "property": "band gap", "method": {"name": "HSE06, without phonons or spin–orbit coupling, but for the values that name the coupling", "program": "dft", "known_error": "In our tests on 80 compounds of Cu or Ag, HSE06 missed the measured gap by 0.35 eV on average, and was usually too narrow."}, "notes": ["HSE06's band edges were sought on its k-mesh, at points where the ground state's bands lie at or near their edges, and where its own levels pointed to a narrower gap. So a place that symmetry doesn't fix is usually taken from those bands, and is only rough.", "The change that spin–orbit coupling makes to the gap is from HSE06 made self-consistent with it.", "In our tests on five halides of Tl or Pb, HSE06's gap with the coupling was 0.4 to 1.0 eV narrower than the measured one.", "Coordinates of k are in the reciprocal axes of the conventional cell."], "values": {"band_gap_eV": 3.32, "gap_type": "indirect", "valence_top_at": "near k = (0.22, 0.24, −0.08)", "conduction_bottom_at": "near k = (0.3, 0, 0.33)", "least_direct_gap_eV": 3.44, "least_direct_gap_at": "near k = (0.31, 0, 0.36)", "band_gap_with_spin_orbit_eV": 3.23, "least_direct_gap_with_spin_orbit_eV": 3.35}, "structure": {"cell": {"a": 6.361, "b": 3.723, "c": 6.457, "beta": 112.32}, "sites": [["Tl", "2e", 0.1481, 0.25, 0.3251], ["Cu", "2e", 0.3926, 0.25, 0.8541], ["F", "2e", 0.1505, 0.25, 0.9374], ["F", "2e", 0.5895, 0.25, 0.712]], "relaxed_in": "r²SCAN+rVV10", "starting_structure": "a calculated one from the Alexandria database"}, "ground_state": {"method": "r²SCAN+rVV10", "program": "dft", "energy_above_hull_meV_per_atom": 149, "band_gap_eV": 2.22, "band_gap_with_spin_orbit_eV": 2.14, "magnetic_order": "none"}, "run_times": {"this_property": ["HSE06 single point with band energies, 2 runs (8 atoms): 10 s (45 k-points, bands at 4 k-points) and 26 s (72 k-points, bands at 11 k-points) on 16 vCPUs (Intel Xeon).", "HSE06+SOC single point with band energies (8 atoms, 45 k-points, bands at 4 k-points): 48 s on 16 vCPUs (Intel Xeon).", "Together these used 22 vCPU-minutes."]}}